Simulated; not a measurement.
{"formula": "VOBrCl", "space_group": "C2", "property": "one free layer's structure and bands, and the energy to peel it off the crystal", "method": {"name": "r²SCAN+U+rVV10 (U = 1 eV on V), with HSE06 for the gap that is marked so", "program": "dft", "known_error": "Layers with moments or a Hubbard U are all but untested against measurement, and in our tests of r²SCAN+rVV10 on others its exfoliation energies lay within the wide scatter of measurements for three crystals and 35% under the one measurement for a fourth, the gaps of 11 monolayers were on average a fifth narrower than tunnelling spectra give on a substrate (which itself narrows them), and the ionisation energies of three dichalcogenides were within 0.15 eV of the usual values on a substrate, so that with the narrow gaps their affinities came out 0.4 to 0.6 eV too large, while wide-gap BN's ionisation energy was 1.5 eV too small. Those tests were all without HSE06."}, "notes": ["The gap is called direct or indirect in the zone of the layer's magnetic cell.", "X lies along the layer's a, and Y along its b.", "The layer's gap and levels depend on the Hubbard U, and on the program: in our tests on three such layers, two programs' gaps differed by 0.03 to 0.5 eV.", "The layer's values leave out spin–orbit coupling.", "The free layer keeps the order of spins that it has within the crystal, and no other was tried.", "The shortest contact between the crystal's layers is Br–Br.", "The layer was relaxed with about 14 Å of vacuum between its images, keeping its symmetry, and wasn't tested for distortions or unstable vibrations. Its cell is converged to about 0.3% by its stress, with any steps made between relaxations in fixed cells.", "The space group and the ground state are the bulk crystal's, as are the sizes of the errors in the later notes, though their warnings about the method hold for the layer too.", "The remaining notes are on the crystal's structure and ground state.", "In our tests on five chlorides and bromides, the gap in r²SCAN with a U was up to 1.5 eV too narrow.", "r²SCAN+U+rVV10 can choose the wrong magnetic order, or give one to a crystal that really has none.", "A U can give moments to a compound with one d electron that really has none, as it does the metal SrVO₃, and VO₂, whose ions really pair."], "caution": "Some of these results are doubtful; see the notes after them.", "values": {"exfoliation_energy_meV_per_Å2": 14.9, "exfoliation_energy_meV_per_atom": 49, "layer_band_gap_eV": 1.92, "layer_gap_is_direct": null, "layer_least_direct_gap_eV": 1.93, "layer_least_direct_gap_at": "Γ", "layer_band_gap_hse06_eV": 2.85, "layer_ionisation_energy_eV": 7.36, "layer_electron_affinity_eV": 5.45, "layer_magnetic_order": "antiferromagnetic", "layer_thickness_between_outermost_nuclei_Å": 3.52, "layer_strain_when_freed_percent": {"least": -0.3, "greatest": 0.1}, "layer_spacing_in_the_crystal_Å": 6.13, "shortest_contact_between_layers_Å": 3.71}, "structure": {"free_layer": {"layer_group_in_its_standard_setting": "pm2m", "cell": {"a": 3.722, "b": 13.993, "gamma": 90.0}, "columns": ["element", "x", "y", "height_Å", "moment_within_its_sphere_μB"], "atoms": [["V", 0.0364, 0.1208, 0.0, -0.74], ["V", 0.0364, 0.3792, 0.0, -0.74], ["V", 0.0364, 0.6208, 0.0, 0.74], ["V", 0.0364, 0.8792, 0.0, 0.74], ["O", 0.4733, 0.1216, 0.0, 0.14], ["O", 0.4733, 0.3784, 0.0, 0.14], ["O", 0.4733, 0.6216, 0.0, -0.14], ["O", 0.4733, 0.8784, 0.0, -0.14], ["Br", 0.9629, 0.25, -1.758, 0.02], ["Br", 0.9629, 0.75, -1.758, -0.02], ["Br", 0.9629, 0.25, 1.758, 0.02], ["Br", 0.9629, 0.75, 1.758, -0.02], ["Cl", 0.9638, 0.0, -1.663, 0.0], ["Cl", 0.9638, 0.5, -1.663, 0.0], ["Cl", 0.9638, 0.0, 1.663, 0.0], ["Cl", 0.9638, 0.5, 1.663, 0.0]], "relaxed_in": "r²SCAN+U+rVV10 (U = 1 eV on V)"}, "bulk_crystal": {"cell": {"a": 12.783, "b": 3.719, "c": 7.018, "beta": 106.34}, "sites": [["V", "4c", 0.0007, 0, 0.2415], ["O", "4c", 0.0012, 0.4376, 0.243], ["Br", "4c", 0.1423, 0.9263, 0.5745], ["Cl", "4c", 0.1356, 0.9275, 0.0679]], "relaxed_in": "r²SCAN+U+rVV10 (U = 1 eV on V)", "starting_structure": "a calculated one, made by putting other elements into a structure from the Materials Project or the Crystallography Open Database and relaxing it with the learned potential PET-OMat"}}, "ground_state": {"method": "r²SCAN+U+rVV10", "program": "dft", "energy_above_hull_meV_per_atom": 1, "magnetic_order": "antiferromagnetic"}, "notes_on_the_results": {"notes": ["The layer's gap comes out indirect, with its valence top at Γ and its conduction bottom at Y, but by under 0.1 eV, too little for the method to settle.", "In HSE06, by the DFT code, at the same positions and without spin–orbit coupling, the layer's gap is 2.85 eV. The crystal's gap in HSE06 is 2.78 eV.", "The cell given is the layer's magnetic one, with 2 times the area of its chemical cell.", "Its electrons with a Hubbard U keep the orbitals that they fill in the crystal."]}, "run_times": {"this_property": ["r²SCAN+U+rVV10 single point, 5 runs (16 atoms, spin-polarised): from 14 s to 26 s (both of those: 60 k-points) on 16 vCPUs (Intel Xeon), summing to 1.7 min.", "r²SCAN+U+rVV10 relaxation in a fixed cell, 4 runs (16 atoms, 12 k-points, spin-polarised, cell with vacuum): from 24 s (4 steps) to 50 s (5 steps) on 16 vCPUs (Intel Xeon), summing to 2.2 min.", "r²SCAN+U+rVV10 single point with band energies, 3 runs (16 atoms, 12 k-points, spin-polarised, cell with vacuum): from 39 s (bands at 15 k-points) to 57 s (bands at 37 k-points) on 16 vCPUs (Intel Xeon), summing to 2.3 min.", "HSE06 single point with band energies (16 atoms, 10 k-points, bands at 3 k-points, spin-polarised, cell with vacuum): 47 s on 32 vCPUs (Intel Xeon).", "HSE06 single point with band energies (16 atoms, 36 k-points, bands at 5 k-points, spin-polarised): 44 s on 16 vCPUs (Intel Xeon).", "Together these used 2.3 vCPU-hours."]}}